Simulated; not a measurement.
{"formula": "Ba2CaTe3", "space_group": "P-3m1", "property": "point defect", "of": {"defect": "Ba on Ca's site"}, "method": {"name": "r²SCAN+rVV10 supercell at one k-point, searched from several starting structures in PBEsol, corrected for its size, and set against HSE06's band edges", "program": "VASP 6.6.1, with our DFT code for the band edges and the permittivity, and pydefect 0.10.1 for the correction"}, "notes": ["Charges from +2 to −2 were calculated, in a supercell of 48 atoms whose images lie 9.6 Å apart. There, at one mean-value k-point, away from Γ, VASP relaxed 16 defect structures with PBEsol, and then, with r²SCAN+rVV10, the best at each charge that the defect held. A relaxation stops, often at its first step in the second functional, once it is predicted to gain under 4 meV more in the first or 8 meV in the second, and that gain is counted. One that runs out of steps may have up to 50 meV left. The size correction (after Kumagai and Oba) uses a static permittivity of 11.4 to 11.5 by axis.", "An electron that might trap itself beside it wasn't sought. Only the nearest neighbours are listed, so longer bonds may be left out.", "The remaining notes are on the crystal's structure and ground state.", "The gap in r²SCAN+rVV10 is typically 20 to 30% too narrow, by our tests.", "With spin–orbit coupling a gap in r²SCAN+rVV10 is usually too narrow, so it needn't be nearer the real one than the gap without."], "caution": "Some of these results are doubtful; see the notes after them.", "structure": {"cell": {"a": 4.797, "c": 11.804}, "sites": [["Ba", "2d", "1/3", "2/3", 0.3227], ["Ca", "1a", 0, 0, 0], ["Te", "1b", 0, 0, 0.5], ["Te", "2d", "1/3", "2/3", 0.8551]], "relaxed_in": "r²SCAN+rVV10", "starting_structure": "a calculated one from the Open Quantum Materials Database"}, "values": {"host_band_gap_eV": 2.18, "stable_charges": [0], "transition_levels": [], "formation_energy_with_fermi_level_at_valence_band_top_eV": {"0": 0.21}, "formation_energy_with_fermi_level_in_mid_gap_eV": 0.21, "growth_for_these_energies": {"favours_the_defect": "most", "chemical_potentials_from_elements_at_0_K_eV": {"Ba": -0.37, "Ca": 0.0}, "in_equilibrium_with": ["the phases into which the crystal would decompose, in its place", "solid BaTe from the Materials Project", "solid CaTe from the Materials Project"]}}, "ground_state": {"method": "r²SCAN+rVV10", "program": "our DFT code", "energy_above_hull_meV_per_atom": 24, "magnetic_order": "none"}, "notes_on_the_results": {"notes": ["Aligned by the mean electrostatic potential, HSE06's valence-band top lies 0.25 eV below r²SCAN+rVV10's, and its conduction-band bottom 0.19 eV above r²SCAN+rVV10's, whose gap is 1.73 eV with the supercell's settings. These values leave out spin–orbit coupling, which narrows the ground state's gap by 0.24 eV. Unless it is said below, a deep level stays put while those edges move, so its depth changes by that edge's shift.", "The defect is neutral at every Fermi level, with no level in the gap.", "At a charge of 0, it has 6 Te at 3.41 Å, where Ca had 6 Te at 3.26 Å.", "These energies put the crystal 24 meV per atom above its competing phases of other formulas, which is within the functional's error, so it is taken as level with them, which narrows the chemical potentials' range or fixes them.", "With the Fermi level at the valence-band top, the formation energy is 1.42 eV at a charge of +2. By these runs that charge is never stable, and in a larger cell the defect may not keep it."], "on_the_method": {"known_error": "This sort of defect wasn't checked systematically, but donors' levels deeper than 0.1 eV were 0.4 eV from measured ones on average, and anion vacancies' 0.6 eV; formation energies were 0.5 eV off for Schottky and Frenkel pairs, nearly all in halides, and a like calculation of neutral oxygen vacancies was 0.8 eV off."}}, "run_times": {"this_property": ["Our DFT code, r²SCAN single point, 2 runs (6 atoms): 6 s (50 k-points) and 13 s (243 k-points) on 4 vCPUs (AMD EPYC).", "Our DFT code, r²SCAN single point with band energies, 2 runs (6 atoms, 50 k-points): 10 s (bands at 20 k-points) and 15 s (bands at 52 k-points) on 4 vCPUs (AMD EPYC).", "Our DFT code, HSE06 single point with band energies (6 atoms, 50 k-points, bands at 1 k-point): 29 s on 16 vCPUs (AMD EPYC).", "Our DFT code, r²SCAN single point with band energies (6 atoms, 72 k-points, bands at 4 k-points): 6 s on 4 vCPUs (AMD EPYC).", "Our DFT code, r²SCAN DFPT Γ-point phonons, permittivity and Born charges with their ground state (6 atoms, 72 k-points, further k-points of its own for the field's response): 21 s on 16 vCPUs (AMD EPYC).", "pydefect, finite-size charge corrections, 17 runs: 2 to 6 s each on 4 vCPUs (AMD EPYC), summing to 49 s.", "Its runs, timed or not, include those on the perfect crystal, and any on an element, but not those behind its hull of competing phases."]}}